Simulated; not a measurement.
{"fragment": "cyclo[C(CHCH2)CHCHCHCH]", "formula": "C7H7", "face": "Rh(100)", "about": "Part of a network of reactions for the thermal atomic layer deposition of Rh on itself. The slab was cut from the crystal at rev-vdW-DF2's lattice (a = 3.811 Å), and is 7.6 Å thick, with its lowest 60% of atoms held. In rev-vdW-DF2 its surface energy is 14% above that of the lowest face that was tried, (111). In rev-vdW-DF2's tests of this slab with Cl, CO and an adatom, a finer k-mesh than the energies' moved an energy of adsorption by up to 0.01 eV (0.6%), a wider cell (where the site was the same) by 0.007 eV (0.4%), and more held layers by 0.02 eV (1.1%), where the percentages are of those energies' mean size.", "method": "Plane-wave PAW DFT. rev-vdW-DF2 made the structures and vibrations, from starts that learned potentials proposed, and r²SCAN+rVV10, optB88-vdW and RPBE are single points on those structures. optB88-vdW is close kin to rev-vdW-DF2, so their agreement shows little, and RPBE has no dispersion, so it binds large fragments too weakly. A star marks what is adsorbed. Each fragment is alone in its cell on a clean face, where a film that grows is crowded and rough. Energies are electronic, with no zero-point energy unless they say so. The slab is Rh80, with its lowest 48 atoms held, in a cell of 1.16 nm² by 22.5 Å, with a dipole correction. Its k-mesh is 2×2 shifted for structures and 3×3 for energies, which are extrapolated from a Gaussian smearing of 0.2 eV. Each energy had a search for lower electronic states. rev-vdW-DF2's also tested for a magnet, and the other methods have spin only where it found one. Free molecules and solids were relaxed in rev-vdW-DF2 too, in cells and meshes of their own, and each method has one cutoff for them and the slab. Atoms count as bonded within 1.22 times the sum of their covalent radii plus 0.1 Å, and hollows of different stacking aren't told apart. Wavenumbers are with the slab held still, so by the reduced mass the stretch of a bond to one of its atoms is too low, by up to about half where that atom is much the lighter.", "search": "The learned potential PET-MAD relaxed 112 starts, which were made by docking it at random sites. It then tried 96 changes to the lowest. Another learned potential relaxed 144 more starts. DFT relaxed 4 of the proposed structures.", "known_errors": ["Against 9 binding energies of H, O and small molecules on Ru, Rh and Ir, derived from measurements, the mean absolute error was 0.33 eV (29% of the mean size) in rev-vdW-DF2, 0.49 (43%) in r²SCAN+rVV10, 0.33 (29%) in optB88-vdW and 0.29 (25%) in RPBE. In rev-vdW-DF2, all of them were too strong. RPBE's error is mostly that of NH₃ and two alkanes, which it binds too weakly or not at all. In rev-vdW-DF2, 7 differences between them of over 0.2 eV (0.61 on average) were 25% off, and 100% had the right sign. So rev-vdW-DF2 missed our pass mark (0.2 eV and 25%, with differences under 50% off and 85% right in sign). Trends between faces are barely tested. No measured case had a halogen, a precursor or a large ligand, or was on Mo or a compound.", "A random 75 early fragments were searched again, about three times as hard and from another seed. In rev-vdW-DF2 that found a state over 0.1 eV lower (3% of a mean formation energy) in 6 of them, by at most 0.8 eV. The larger ones among them had had about 50 to 65 starts on PET-MAD, where later ones have 112."], "first_starts_that_became_something_else_on_PET-MAD": {"cyclo[C(CHCH2)CCHCHCH]* + H*": 8, "cyclo[C(CCH2)CHCHCHCH]* + H*": 3, "cyclo[C(CHCH)CHCHCHCH]* + H*": 2, "cyclo[C(CHCH2)CHCCHCH]* + H*": 1}, "formation_energy_eV": {"reaction": "7 CH4(g) → cyclo[C(CHCH2)CHCHCHCH]* + 10.5 H2(g)", "rev-vdW-DF2": 4.45, "r²SCAN+rVV10": 5.0, "optB88-vdW": 4.55, "RPBE": 7.2, "range": "2.75 eV, 52% of their mean size (0.55 eV without RPBE)", "signs": "agree"}, "in_rev-vdW-DF2": {"bonded": "C to 1 Rh (×7)", "bonds_to_the_slab_Å": {"C1–Rh(s)": [2.15], "C4–Rh(s)": [2.17], "C6–Rh(s)": [2.19], "C7–Rh(s)": [2.11], "C9–Rh(s)": [2.21], "C11–Rh(s)": [2.32], "C13–Rh(s)": [2.17]}, "own_bonds_Å": {"C1–C4": 1.46, "C4–C6": 1.44, "C6–C7": 1.48, "C7–C9": 1.47, "C9–C11": 1.44, "C6–C13": 1.48, "C11–C13": 1.46}, "bader_charge_e": -0.27, "bader_charges_e": {"C1": -0.11, "C4": -0.07, "C6": -0.07, "C7": -0.09, "C9": -0.09, "C11": -0.09, "C13": -0.1}, "work_function_eV": {"clean": 5.37, "with_it": 4.5}, "d_band_centre_of_the_bonded_atoms_when_clean_eV": -1.69, "largest_move_of_a_slab_atom_Å": 0.13, "wavenumbers_cm-1": "76 95 109 219 284 350 368 396 426 482 572 582 613 674 745 758 761 789 837 860 869 922 958 965 1004 1031 1080 1158 1193 1243 1290 1320 1341 1388 1424 2950 3008 3023 3035 3039 3090 3113", "poses_and_their_eV_above_it_on_the_structures_mesh": [["C to 1 Rh (×7)", 0.0], ["C to 1 Rh (×7)", 0.19], ["C to 1 Rh (×7)", 0.24]], "structure_Å": "C1 0.00 0.00 2.12; H2 -1.05 -0.22 2.37; H3 0.71 -0.67 2.64; C4 0.37 1.41 2.14; H5 1.39 1.65 2.46; C6 -0.55 2.51 2.04; C7 -2.03 2.43 2.04; H8 -2.54 1.62 2.58; C9 -2.52 3.81 2.14; H10 -3.50 4.05 2.55; C11 -1.40 4.71 2.15; H12 -1.44 5.73 2.53; C13 -0.17 3.94 2.07; H14 0.75 4.25 2.57; Rh(s) 0.20 -0.66 0.08; Rh(s) 0.24 2.01 0.06; Rh(s) -2.50 2.02 0.02; Rh(s) -2.52 4.73 0.12; Rh(s) 0.21 4.70 0.08"}, "run_times": ["a search for a fragment's poses with the learned potential PET-MAD (94 atoms): 945 s on 16 vCPUs (Intel Xeon).", "relaxations with a learned potential, and not DFT (94 atoms): 28 s on one shared H100.", "rev-vdW-DF2 relaxation of a slab, 5 runs (80 to 94 atoms): 67 to 233 s each on 16 vCPUs (AMD EPYC, Intel Xeon).", "rev-vdW-DF2 single point on a slab, with a search for lower electronic states, 3 runs (80 to 94 atoms): 26 to 1,295 s each on 16 vCPUs (AMD EPYC, Intel Xeon).", "r²SCAN+rVV10 single point on a slab, with a search for lower electronic states, 2 runs (80 to 94 atoms): 228 to 309 s each on 16 vCPUs (Intel Xeon).", "optB88-vdW single point on a slab, with a search for lower electronic states, 2 runs (80 to 94 atoms): 76 to 98 s each on 16 vCPUs (AMD EPYC, Intel Xeon).", "RPBE single point on a slab, with a search for lower electronic states, 2 runs (80 to 94 atoms): 41 to 58 s each on 16 vCPUs (AMD EPYC, Intel Xeon).", "rev-vdW-DF2 force constants of an adsorbate by finite differences in the DFT code, 3 runs (94 atoms): 631 to 1,343 s each on 16 vCPUs (Intel Xeon)."]}